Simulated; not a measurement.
{"property": "XPS core-level shifts at a defect", "host": "crystalline InGaZnO₄, with Ga and Zn ordered in rows", "formula": "InGaZnO4", "space_group": "P2/m", "defect": "Mg on a site of Zn next to an interstitial O", "symbol": "Mg_Zn–O_i(-2)", "charge": -2, "series": ["Core-level shifts of Mg in crystalline InGaZnO₄, with Ga and Zn ordered in rows", "Core-level shifts of the host's atoms around a guest on a site of Zn next to an interstitial O in crystalline InGaZnO₄, with Ga and Zn ordered in rows"], "method": "Every value is calculated by DFT, and not measured, in the plane-wave PAW program VASP 6.6.1. The cell has 168 sites, on a lattice from r²SCAN in our DFT code, with one mean-value k-point, a cutoff of 410 eV, a finer grid for the density than usual and the PAW files Ga_d_GW, In_d, Mg_GW, O and Zn. The start is the lowest state of this charge in an earlier search of many sites, shapes and spins, in r²SCAN and HSE06. Its relaxation is in the meta-GGA r²SCAN, as a closed shell. That state's bonds, charges and core levels are used to choose at most three atoms, within 5.5 Å of the defect. On that structure, r²SCAN, the screened hybrid HSE06 and the GGA PBEsol give each one's binding energy as the difference of two total energies (ΔSCF), without and with a whole core hole. Its electron leaves the cell, the valence electrons relax, and the atoms and the other core electrons are held. The hole has no spin, and there is no spin–orbit coupling. Such an energy holds a constant of the PAW file, so only its shift is given, from a reference in the same supercell. Our own code aligns each cell with the perfect one by its far atoms' core levels, and takes out the potential of a charged defect's images, as Kumagai and Oba's point charges (Phys. Rev. B 89, 195205) in the crystal's calculated static permittivity. Bader charges are from critic2, with the smooth valence density summed in the whole density's basins, so they can differ from all-electron ones. The warm-ups start from neutral atoms' density, which in a charged cell draws a harmless warning from VASP's mixer (BRMIX).", "definitions": "A positive shift is to a higher binding energy. It's that between two peaks of one sample, with one Fermi level, in the limit of few defects. A defect that moves the Fermi level also moves all the peaks together, which isn't counted. A charged defect's own potential is counted, with no screening by free carriers or by a nearby defect of the other sign. The initial-state part is from the Kohn–Sham core level in the ground state, and the screening part is the rest, which is negative where the electrons screen the hole better than at the reference. The final state is the one that an SCF with a closed shell reached, and there are no satellites, widths or intensities. Few atoms lie beside a dilute defect, so a shift doesn't show that its peak could be seen. A small v is a vacancy.", "lab_check": "This method missed its lab check, whose mark was a mean miss of 25%. On 36 shifts of a host's atom with one or two known bonds changed, r²SCAN's mean miss was 0.63 eV, or 56% of the measured shifts' mean size (59% in HSE06 and 52% in PBEsol). Of the 34 that were measured at 0.3 eV or more, it gave 33 the right sign and 1 almost no shift, but it gave the smaller shift of Si–H in silicon the wrong sign. All are lines of O, C, Si, Ge or As, so no metal's line was checked, and none was measured at a lone defect in a bulk crystal. They are of the same bond at a surface, at an interface or in a film, where its strain, screening and charge differ. Our shift was too large in 13 of the 14 where our defect was charged (mostly O–H), and too small in 15 of the 22 where it was neutral. On 6 shifts between two forms of a guest, mostly in heavily doped or implanted samples, r²SCAN's mean miss was 2.55 eV (89%), with every sign right. Most of that miss is from two shifts in SiO₂ between forms of opposite charge, which it made about 2.5 times too large.", "known_error": "In our tests in r²SCAN, a cell about twice as large moved 35 shifts at 16 charged defects by a mean 0.02 eV (1.5% of their mean size) and at most 0.08, and 12 shifts at 6 neutral ones by a mean 0.04 eV (6%) and at most 0.15, at a deep defect in silicon. A cutoff of 600 eV with harder PAW files for the light elements moved 20 shifts by a mean 0.01 eV (0.7%). Like atoms' core levels in the perfect cells differ by up to 0.04 eV, and mostly by under 0.01, so a shift of under 0.1 eV means little. Searching 61 defects again, with three times the random moves, found a lower state at 7 of their 183 stable charges (4%).", "notes": ["In our test on one pair of gas molecules, the frozen core of this PAW file for Mg made the Mg 2p shift 13% larger than all-electron ΔSCF's in PySCF."], "lines": [{"line": "Mg 2p", "atom": "Mg2", "which": "the defect's own Mg", "neighbours_in_r²SCAN": "6 O at 2.00 to 2.22 Å", "Bader_charge_in_r²SCAN_e": 1.69, "against": "the line of Mg_Zn(0) in the same crystal", "shift_eV": {"r²SCAN": -0.82, "HSE06": -0.86, "PBEsol": -0.81}, "agreement_between_methods": "The three methods agree on the sign. They span 0.05 eV, or 6% of their mean size.", "parts_in_r²SCAN_eV": {"initial_state": -0.82, "screening": 0.0}, "alignment_and_images_included_in_r²SCAN_eV": -0.52, "reference_sites_in_r²SCAN": [{"neighbours": "5 O at 1.97 to 2.21 Å", "Bader_charge_e": 1.67}]}, {"line": "O 1s", "atom": "O1", "which": "part of the defect itself, on no site of O's own or sharing one", "neighbours_in_r²SCAN": "1 Ga at 1.87 Å, 2 Zn at 1.96 to 2.16 Å, 1 Mg at 2.14 Å and 1 O at 2.39 Å", "Bader_charge_in_r²SCAN_e": -1.33, "against": "the mean line of O's sites in the perfect crystal", "shift_eV": {"r²SCAN": -2.19, "HSE06": -2.22, "PBEsol": -2.01}, "agreement_between_methods": "The three methods agree on the sign. They span 0.21 eV, or 10% of their mean size.", "parts_in_r²SCAN_eV": {"initial_state": -2.25, "screening": 0.06}, "alignment_and_images_included_in_r²SCAN_eV": -0.51, "reference_sites_in_r²SCAN": [{"share": 0.25, "neighbours": "2 Ga at 1.88 to 2.15 Å and 2 Zn at 1.97 to 1.98 Å", "Bader_charge_e": -1.3, "shift_from_the_mean_eV": 0.07}, {"share": 0.25, "neighbours": "2 Ga at 1.89 to 1.90 Å and 2 Zn at 1.99 to 2.34 Å", "Bader_charge_e": -1.3, "shift_from_the_mean_eV": 0.27}, {"share": 0.25, "neighbours": "1 Zn at 1.98 Å and 3 In at 2.15 to 2.17 Å", "Bader_charge_e": -1.28, "shift_from_the_mean_eV": -0.24}, {"share": 0.25, "neighbours": "1 Ga at 1.94 Å and 3 In at 2.21 to 2.23 Å", "Bader_charge_e": -1.3, "shift_from_the_mean_eV": -0.1}]}, {"line": "Ga 2p", "atom": "Ga3", "which": "of the Ga at and around the defect, the one with the largest initial-state shift, which is on or near a site of its own, 1.9 Å from the nearest part of the defect", "neighbours_in_r²SCAN": "5 O at 1.87 to 1.99 Å", "Bader_charge_in_r²SCAN_e": 1.91, "against": "the line of Ga in the perfect crystal", "shift_eV": {"r²SCAN": -1.01, "HSE06": -1.04, "PBEsol": -0.96}, "agreement_between_methods": "The three methods agree on the sign. They span 0.08 eV, or 8% of their mean size.", "parts_in_r²SCAN_eV": {"initial_state": -0.97, "screening": -0.04}, "alignment_and_images_included_in_r²SCAN_eV": -0.5, "reference_sites_in_r²SCAN": [{"neighbours": "5 O at 1.88 to 2.15 Å", "Bader_charge_e": 1.93}]}], "structure_in_r²SCAN": {"shape": "One O lies between the sites, with 1 Ga at 1.87 Å, 2 Zn at 1.96 to 2.16 Å, 1 Mg at 2.14 Å and 1 O at 2.39 Å. One Mg lies on a 5-fold site of Zn, with 6 O at 2.00 to 2.22 Å. Those two atoms are 2.14 Å apart. Of the host's other atoms, these have drawn together: In–O from 3.27 to 2.39 Å and In–O from 3.38 to 2.25 Å.", "largest_force_eV_per_Å": 0.03, "nearest_and_most_shifted_atoms": {"columns": "atom, x, y and z (Å from the defect's middle), Bader charge (e), and initial-state shift (eV; Ga 2p, Mg 2p, O 1s and Zn 2p) from its own site in the perfect crystal, or for one of the defect's own atoms from its reference", "rows": ["O1 -0.660 0.605 0.583 -1.33 -2.25", "Mg2 0.660 -0.604 -0.583 +1.69 -0.82", "Ga3 0.618 1.141 1.840 +1.91 -0.97", "Zn4 -0.864 2.046 -0.735 +1.32 -0.86", "O5 1.013 1.276 -1.157 -1.36 -1.69", "O6 -0.999 -1.769 -0.538 -1.36 -1.16", "O7 2.451 -1.601 -0.443 -1.37 -1.11", "O8 0.699 -0.843 -2.661 -1.32 -1.09", "Zn9 -2.406 1.205 1.698 +1.36 -0.89", "O10 0.978 -0.800 1.610 -1.34 -1.27", "O11 -0.823 2.441 2.202 -1.31 -1.38", "O12 -2.785 1.173 -0.565 -1.31 -1.19", "Zn13 -0.860 -1.592 1.759 +1.34 -0.77", "O14 -2.666 -0.802 1.473 -1.31 -0.96", "Ga15 -2.571 -0.704 -0.619 +1.94 -0.75", "Ga16 2.529 -1.695 1.847 +1.91 -0.78"]}, "references": {"Mg_Zn(0)": "One Mg lies on a 5-fold site of Zn, with 5 O at 1.97 to 2.21 Å."}, "primitive_cell_Å": ["6.6346 0.0248 0.0275", "-1.6479 2.8543 0.0000", "1.6985 0.9806 8.6074"], "supercell_matrix": [[-2, -3, 1], [0, 3, -1], [-1, -3, -1]], "nearest_image_Å": 13.2}, "run_times": ["r²SCAN relaxation in VASP, with core levels and a triplet's single point, 2 runs (168 to 169 atoms): 2,142 to 2,701 s each on 16 vCPUs (AMD EPYC).", "r²SCAN relaxation of the perfect cell in VASP, with core levels (168 atoms): 1,183 s on 16 vCPUs (AMD EPYC).", "r²SCAN single point in VASP, and its Bader charges in critic2, 3 runs (168 to 169 atoms): 760 to 1,056 s each on 16 vCPUs (AMD EPYC, Intel Xeon).", "r²SCAN single points without a core hole and with each, in VASP, from a semilocal warm-up, 4 runs (168 to 169 atoms): 829 to 7,131 s each on 16 vCPUs (AMD EPYC, Intel Xeon).", "HSE06 single point without a core hole, in VASP, from a semilocal warm-up, 3 runs (168 to 169 atoms): 2,584 to 3,906 s each on 16 vCPUs (AMD EPYC, Intel Xeon).", "HSE06 single point with a core hole, in VASP, from a semilocal warm-up, 9 runs (168 to 169 atoms): 2,626 to 4,461 s each on 16 vCPUs (AMD EPYC, Intel Xeon).", "PBEsol single points without a core hole and with each, in VASP, from a semilocal warm-up, 4 runs (168 to 169 atoms): 452 to 3,202 s each on 16 vCPUs (AMD EPYC).", "PBEsol single point without a core hole, in VASP, from a semilocal warm-up (168 atoms): 293 s on 16 vCPUs (AMD EPYC)."]}